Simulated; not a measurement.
{"formula": "Ba2TlIn", "space_group": "Amm2", "property": "plasma frequency and Fermi velocity", "method": {"name": "r²SCAN", "program": "The DFT code and BoltzTraP2 26.3.1", "known_error": "In our tests on 28 metals, its plasma frequencies missed the measured ones by 13% in the median and were mostly too high, most of all in the magnets Fe and FeSn, at 1.7 and 2.6 times the measured."}, "notes": ["BoltzTraP2 interpolated the bands from 2253 irreducible k-points. The sums over the Fermi surface are at 300 K, without spin–orbit coupling. The plasma frequency is Drude's, unscreened. All electrons are taken to have one mean free path λ, which isn't calculated. Correlations that make electrons heavier are left out."], "structure": {"cell": {"a": 5.677, "b": 8.288, "c": 12.569}, "sites": [["Ba", "2a", 0, 0, 0], ["Ba", "2a", 0, 0, 0.4564], ["Ba", "2b", 0.5, 0, 0.2036], ["Ba", "2b", 0.5, 0, 0.6578], ["Tl", "4d", 0, 0.2082, 0.7465], ["In", "4e", 0.5, 0.2012, 0.9114]], "relaxed_in": "r²SCAN", "starting_structure": "a calculated one from the Open Quantum Materials Database"}, "values": {"plasma_frequency_eV": 2.0, "rms_fermi_velocity_1e5_m_per_s": 4.9, "resistivity_times_mean_free_path_1e-16_ohm_m2": 65.9, "lowest_plasma_frequency_eV": 1.92, "highest_plasma_frequency_eV": 2.05, "resistivity_times_mean_free_path_along_best_axis_1e-16_ohm_m2": 64.8, "resistivity_times_mean_free_path_along_worst_axis_1e-16_ohm_m2": 66.9}, "ground_state": {"method": "r²SCAN", "program": "dft", "energy_above_hull_meV_per_atom": 3, "magnetic_order": "none"}, "notes_on_the_results": {"notes": ["The plasma frequency is 2.05 eV along a, 2.03 along c and 1.92 along b, with a root mean square of 2.00. On their own k-mesh, these sums have 0.24 states per eV and atom at the Fermi level.", "The resistivity times λ is 64.8 × 10⁻¹⁶ Ω m² along b, 66.1 along a and 66.9 along c, with a harmonic mean of 65.9."]}, "run_times": {"this_property": ["r²SCAN single point with band energies (8 atoms, 192 k-points, bands at 52 k-points): 36 s on 4 vCPUs (Intel Xeon).", "r²SCAN single point with band energies, 8 runs (8 atoms, 192 k-points): from 11 s (bands at 128 k-points) to 99 s (bands at 2,253 k-points) on 16 vCPUs, summing to 6.4 min.", "BoltzTraP2, band interpolation and Boltzmann transport, 5 runs (8 atoms): from 2 s (4 bands, 52 irreducible k-points) to 27 s (5 bands, 2,253 irreducible k-points) on 4 vCPUs (AMD EPYC), summing to 42 s.", "Together these used 1.8 vCPU-hours."]}}